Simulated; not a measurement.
{"formula": "PrInO3", "space_group": "Pnma", "property": "point defect", "of": {"defect": "Mg on In's site"}, "method": {"name": "HSE06 supercell at one k-point, with the atoms held where r²SCAN left them after a search in PBEsol, and corrected for its size", "program": "VASP 6.6.1, with our DFT code for the band gap and the permittivities, and pydefect 0.10.1 for the correction", "known_error": "Only two deep acceptors' levels were checked, which were 0.06 and 0.13 eV deeper than measured; it binds localised holes less deeply than our study in r²SCAN, by up to 2 eV in the widest gaps."}, "notes": ["Charges from +3 to −1 were calculated, in a supercell of 80 atoms whose images lie 11.4 Å apart. There, at one mean-value k-point, away from Γ, VASP relaxed 17 defect structures with PBEsol, and then, with r²SCAN, the best at each charge that the defect held. A relaxation stops, often at its first step in the second functional, once it is predicted to gain under 4 meV more in the first or 8 meV in the second, and that gain is counted. One that runs out of steps may have up to 50 meV left. The size correction (after Kumagai and Oba) uses a static permittivity of 18 to 22 by axis.", "A real Pr ion may take a hole itself, and turn tetravalent, so a state or level that has holes on other atoms may not be real.", "This Mg has no valence electron left to give once the defect's charge is −1, so at +1 the further holes are on the host's atoms. Only the nearest neighbours are listed, so longer bonds may be left out.", "The remaining notes are on the crystal's structure and ground state.", "Pr is calculated as trivalent, with its 4f electrons held in the core, so their moment and levels are left out. Its PAW file is pslibrary's, regenerated with an added f projector that was set by agreement with VASP.", "Pr's filled 4f level can really lie above the anions' bands, and narrow the gap greatly.", "The gap in r²SCAN is usually too narrow, unless a real 4f level lies inside it."], "caution": "Some of these results are doubtful; see the notes after them.", "values": {"host_band_gap_eV": 4.21, "stable_charges": null, "transition_levels": [{"charges": "+1/-1", "above_valence_band_eV": null, "below_conduction_band_eV": null}]}, "structure": {"cell": {"a": 5.958, "b": 8.205, "c": 5.676}, "sites": [["Pr", "4c", 0.0606, 0.25, 0.4812], ["In", "4a", 0, 0, 0], ["O", "4c", 0.4526, 0.25, 0.6182], ["O", "8d", 0.1971, 0.5618, 0.6945]], "relaxed_in": "r²SCAN", "starting_structure": "a calculated one from the Materials Project"}, "ground_state": {"method": "r²SCAN", "program": "our DFT code", "energy_above_hull_meV_per_atom": 0, "magnetic_order_without_4f_moments": "none"}, "notes_on_the_results": {"notes": ["VASP then ran HSE06 on three of the defect's structures and on the perfect cell, with the atoms held. Those are the states that were stable in r²SCAN or might become so, and the hybrid hasn't tested any other charge. The valence-band top is the perfect cell's highest level, moved by r²SCAN's step from its k-point to the true top, and the gap of 4.2 eV is HSE06's by our DFT code. The 4f electrons of Pr are held in the core, so any band edge, level or trapping that they would bring is left out.", "As the Fermi level rises through the gap, the defect's charge seems to go from +1 to −1. (+1/−1) isn't settled: at a charge of 0, the study in r²SCAN, with self-interaction taken out, traps its hole, and the hybrid binds it less than that study does, and by under 0.6 eV if at all, on a structure from that study. Whatever that state's energy, the charges +1 and −1 cross 0.58 eV above the valence-band top and 3.63 eV below the conduction-band bottom, so the acceptor level is at least that deep. The charge of +1 may not be stable at all, since the state at a charge of 0 may lie lower.", "Counting from the valence-band top, the study from r²SCAN's energies, in the same gap, has (+1/0) unsettled at 0.27 eV; (0/−1) at 0.62 eV. That study's energy at a charge of 0 isn't plain r²SCAN's, whose self-interaction tends to spread a carrier. The trapped hole's energy is taken from its orbital, as calculated in the same structure without that carrier.", "At a charge of −1, it has 6 O at 2.10 to 2.15 Å, where In had 6 O at 2.17 Å. At a charge of +1, it has 6 O at 1.97 to 2.17 Å, where In had 6 O at 2.17 Å, and one O atom has moved 1.0 Å off its site, and two O have formed a bond of 1.54 Å.", "At a charge of +1, HSE06 leaves a force of 1.0 eV/Å, net of any in the perfect cell, on an atom, so that state might gain up to some tenths of an eV by relaxing. With self-interaction taken out, the study in r²SCAN traps a hole 0.62 eV from the valence-band top, at a charge of 0. Methods can differ by half an eV or more on such a carrier, even on one structure.", "These further numbers aren't settled. A state at a charge of 0 isn't counted, since a carrier is bound less than in r²SCAN with its self-interaction taken out. If it is counted, then by HSE06's own states, at +1, 0 and −1, the metastable (0/−1) lies 0.25 eV above the valence-band top.", "HSE06 often makes so wide a gap too narrow, by a few tenths of an eV or, in the widest, by over 2 eV, so levels may lie further from one edge or both than is given, and one just inside the true gap may be missed.", "The remaining notes are on the crystal's structure and ground state.", "Learned potentials relaxed some other structures of this formula and put them higher, and DFT didn't calculate them, so one may still be lower."]}, "run_times": {"this_property": ["Our DFT code, r²SCAN single point (20 atoms, 36 k-points): 7 s on 4 vCPUs (AMD EPYC 9R45).", "Our DFT code, HSE06 single point with band energies (20 atoms, 24 k-points, bands at 2 k-points): 57 s on 16 vCPUs (AMD EPYC).", "Our DFT code, r²SCAN single point with band energies (20 atoms, 64 k-points, bands at 4 k-points): 18 s on 4 vCPUs (Intel Xeon 6975P-C).", "Our DFT code, r²SCAN DFPT Γ-point phonons, permittivity and Born charges with their ground state (20 atoms, 36 k-points, 144-point k-mesh for the field's response in a reduced basis): 27 min on 4 vCPUs (Intel Xeon 6975P-C).", "pydefect, finite-size charge corrections, 27 runs: 2 to 3 s each on 4 vCPUs, summing to 63 s.", "Its runs, timed or not, include those on the perfect crystal, and the semilocal search for the defect's structures."]}}